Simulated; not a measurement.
{"formula": "Ag3AuSeS", "space_group": "I2_13", "property": "doping limits", "method": {"name": "r²SCAN supercells of the charged native defects, at one k-point, corrected for their size, and set against HSE06's band edges", "program": "VASP 6.6.1, with our DFT code for the band edges and the permittivity, and pydefect 0.10.1 for the correction", "known_error": "Where two crystals' limits differed by 0.75 eV or more, the one with the lower value had reached the higher measured carrier density in 26 of 26 p-type pairs, mostly against three oxides, and 36 of 47 n-type ones, and in wide gaps the limits can be too hopeful by 0.7 eV or more."}, "notes": ["A limit is the Fermi level at which the first of these native defects costs nothing, and says nothing of whether a dopant dissolves or is shallow.", "The remaining notes are on the crystal's structure and ground state.", "r²SCAN puts Cu's and Ag's filled d levels too high, so such a compound's gap is typically 0.6 to 1.1 eV too narrow, and can close."], "values": {"host_band_gap_eV": 1.0, "p_type_limit_above_valence_band_eV": null, "n_type_limit_below_conduction_band_eV": 0.19, "growth_for_these_limits": "the best for each doping", "are_only_lower_bounds": true}, "structure": {"cell": {"a": 9.905}, "sites": [["Ag", "12b", 0.3694, 0, 0.25], ["Ag", "12b", 0.8633, 0, 0.25], ["Au", "8a", 0.1245, 0.1245, 0.1245], ["Se", "8a", 0.4808, 0.4808, 0.4808], ["S", "8a", 0.2622, 0.2622, 0.2622]], "relaxed_in": "r²SCAN", "starting_structure": "a calculated one from the Materials Project"}, "ground_state": {"method": "r²SCAN", "program": "our DFT code", "energy_above_hull_meV_per_atom": 5, "magnetic_order": "none"}, "notes_on_the_results": {"notes": ["The limits are from vacancies of Ag, Au, Se and S; interstitial Ag, Au, Se and S; the antisites S on Ag, S on Au, Se on Ag, Se on Au, Ag on S, Ag on Se, Au on S, Au on Se and Au on Ag. Net charges are in brackets, with any spin. With its electrons paired, each is taken at its usual charges, or, if it has none, at growing charges of both signs, up to one that is too great for it, and beyond 4 only as far as its ions' full charges lead. Unpaired electrons are tried where one of those states has a level for them. A listed state needn't be the defect's stable one anywhere in the gap, and at a high charge may include carriers that the host traps beside it. The supercell has 48 atoms, and its images lie 9.9 Å apart. There, at one mean-value k-point, away from Γ, VASP relaxed 100 defect structures with PBEsol, and then, with r²SCAN, each defect's best at each charge that it held. A relaxation stops, often at its first step in the second functional, once it is predicted to gain under 4 meV more in the first or 8 meV in the second, and that gain is counted. One that runs out of steps may have up to 50 meV left. The size correction (after Kumagai and Oba) uses a static permittivity of 21, from our DFT code's perturbation theory with r²SCAN. That functional gives this crystal a direct gap of only 0.49 eV, so the permittivity is a rough one, from a coarse k-mesh that avoids the points of high symmetry.", "Aligned by the mean electrostatic potential, HSE06's valence-band top lies 0.42 eV below r²SCAN's, and its conduction-band bottom 0.12 eV above r²SCAN's, whose gap is 0.46 eV with the supercell's settings. These values leave out spin–orbit coupling, which widens the ground state's gap by 0.02 eV. The chemical potentials are bounded by the crystal's competing phases, calculated in our DFT code with r²SCAN at 0 K. Any lower form of its own formula is ignored. These energies put the crystal 5 meV per atom above its competing phases of other formulas, which is within the functional's error, so it is taken as level with them, which narrows the chemical potentials' range or fixes them.", "p-type limit: not settled, since the whole cell rearranged around S on Ag (3+), which might pin first. The structures that did settle put it at 0.01 eV or more, counted from the valence-band top into the gap. With the Fermi level at that value, interstitial Ag (+) costs nothing. This is with chemical potentials, counted from the elements at 0 K, of −0.16 eV for Ag, −0.23 eV for Au, −0.09 eV for Se and −0.05 eV for S, in equilibrium with solid Ag₂S from the Materials Project, solid AgAuS from our own calculations, solid Ag₃AuSe₂ from the Materials Project and solid AgAuS₂ (structure by analogy). The limit depends on how stable solid AgAuS and solid AgAuS₂ really are, for which only a predicted structure was used.", "In that growth, with the Fermi level at the valence-band top, the formation energies, in the order in which the donors would pin it, are −0.01 eV for interstitial Ag (+), 0.35 eV for interstitial Au (+), 0.56 eV for Au on S (+), 0.65 eV for Ag on S (+), 0.69 eV for Ag on Se (+), 0.80 eV for Se on Ag (+), 0.86 eV for Se on Au (+), 0.91 eV for S on Ag (+) and 1.56 eV for S on Au (+). For Au on Se (+) there is only a rough estimate from PBEsol, by which it would pin the Fermi level later. Interstitial Ag (+) has 2 S at 2.62 to 2.75 Å, 2 Se at 2.70 to 2.73 Å and 6 Ag at 2.79 to 3.09 Å.", "n-type limit: 0.19 eV, counted from the conduction-band bottom into the gap. With the Fermi level there, the Ag vacancy (−) costs nothing. By HSE06's edges that is too near the edge to tell whether n-type doping is hindered. This is with chemical potentials, counted from the elements at 0 K, of −0.04 eV for Ag, −0.11 eV for Au, −0.32 eV for Se and −0.29 eV for S, in equilibrium with solid Ag₂S from the Materials Project, solid AgAuS from our own calculations, solid Ag₃AuSe₂ from the Materials Project, solid Ag₄Au₃ from Alexandria and solid AgAu (structure by analogy). The limit depends on how stable solid AgAuS and solid AgAu really are, for which only a predicted structure was used.", "In that growth, with the Fermi level at the conduction-band bottom, the formation energies, in the order in which the acceptors would pin it, are −0.19 eV for the Ag vacancy (−), 0.37 eV for the Au vacancy (−), 1.96 eV for the Se vacancy (2−), 1.16 eV for Se on Au (−), 1.16 eV for S on Au (−), 1.37 eV for Au on Se (−), 1.42 eV for the Se vacancy (−, spin 1/2), 2.97 eV for interstitial S (2−), 1.55 eV for Au on S (−), 2.24 eV for interstitial S (−, spin 1/2) and 2.33 eV for Ag on Se (−). Where a defect costs more at a greater charge, by these energies it never takes that charge with the Fermi level in the gap. For the S vacancy (2−) and a lower form of interstitial S (2−) there is only a rough estimate from PBEsol, by which each would pin the Fermi level later. Around the Ag vacancy (−), its 2 nearest S (at first 2.67 Å away) move about 0.1 Å outwards, its 2 nearest Se (at first 2.92 Å away) move about 0.1 Å inwards, its 4 nearest Ag (at first 3.01 to 3.06 Å away) move about 0.1 Å inwards, and its 2 nearest Au (at first 3.12 Å away) move by under 0.05 Å on average.", "The S vacancy (2+), the S vacancy (+), the Se vacancy (2+), the Se vacancy (+), interstitial Au (3+), interstitial Au (2+), S on Au (3+), S on Au (2+), Se on Ag (3+), Se on Ag (2+), Se on Au (3+), Se on Au (2+), Ag on S (3+), Ag on S (2+), Ag on Se (3+), Ag on Se (2+), Au on S (3+), Au on S (2+), Au on Se (3+), Au on Se (2+), Au on Ag (2+) and Au on Ag (+) are left out, since each doesn't hold that charge here, and takes electrons from the valence band or from distant atoms. Interstitial Se (2−), interstitial Se (−), S on Au (3−), S on Au (2−), Se on Au (3−), Se on Au (2−), Ag on S (−), Ag on Se (3−), Ag on Se (2−), Au on S (3−), Au on S (2−), Au on Se (3−) and Au on Se (2−) are left out, since each doesn't hold that charge here, and gives electrons to the conduction band or to distant atoms. Whether a defect holds a charge was tested only in PBEsol or r²SCAN, so a state that is left out might be held with the Fermi level between r²SCAN's band edge and HSE06's. Ag on Au wasn't calculated, being neutral at the ions' usual charges. But such an added ion may take another charge, so a limit may be too hopeful. A hole or an electron in a wide orbital that is made of a band's own states is taken to move with that band's edge from r²SCAN to HSE06. The formation energies above include that change, which is 0.84 eV for S on Au (+), 0.25 eV for the Se vacancy (2−), 0.12 eV for the Se vacancy (−, spin 1/2), 0.25 eV for interstitial S (2−) and 0.25 eV for Ag on Se (−)."]}, "run_times": {"this_property": ["Our DFT code, HSE06 single point with band energies (24 atoms, 32 k-points, bands at 1 k-point): 2.5 min on 32 vCPUs (Intel Xeon).", "Our DFT code, r²SCAN single point with band energies (24 atoms, 32 k-points, bands at 4 k-points): 40 s on 4 vCPUs (Intel Xeon).", "Our DFT code, r²SCAN DFPT permittivity and Born charges with their ground state (24 atoms, 3×3×3 k-mesh): 20 min on 16 vCPUs (Intel Xeon).", "Our DFT code, r²SCAN DFPT Γ-point phonons with their ground state (24 atoms, 3×3×3 k-mesh): 68 min on 16 vCPUs (AMD EPYC).", "pydefect, finite-size charge corrections, 121 runs: 2 to 3 s each on 4 vCPUs, summing to 4.2 min.", "Its runs, timed or not, include those on the perfect crystal, and any on an element, but not those behind its hull of competing phases."]}}